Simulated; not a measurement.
{"material": "amorphous SiO₂/largely crystalline HfO₂ with an oxide layer of Nb", "family": "dipole layers between amorphous silica and largely crystalline hafnia", "design": {"dopant": "Nb", "codopant": null, "share": 50}, "added_cations_1e14_per_cm2": {"Nb": 7.26}, "method": "Learned potentials made this structure. NEP89 quenched the two films, and PET-MAD relaxed them, and then, with every mass set to 25 u, melted the middle of the stack at 5000 K, held it at 3200 K for 4.5 ps, cooled it to 1400 K in 9 ps and then to 100 K, and relaxed it. r²SCAN at 500 eV (PAW, Γ point, dipole correction) then relaxed it for up to 12 steps, towards 0.12 eV/Å. Atoms tagged 0 stayed where the potentials put them, and those tagged 2 moved as one body. The undoped stacks' and crystalline oxides' values were calculated beforehand in the DFT code, with the same PAW files. A threshold shift is the vacuum step of a blank, which is the same stack with a layer of HfO₂, less this stack's.", "check_against_measurements": "This method missed its check: for six elements, differences between mean shifts were 0.32 V off, where 0.25 was allowed and predicting no change gives 0.44. That supports a large change's direction, and not its size. The other quantities are unchecked. No measured shift was compared for Nb.", "limits": "There is no silicon channel, gate metal or fixed charge, and the layer was put at the interface by hand. The potentials have no explicit long-range electrostatics. PET-MAD's energies favour large dipoles more than r²SCAN's do, so it probably exaggerates differences between layers. The slab's free faces can set its gap. The melt's height is fixed by an assumed volume for each oxide, which the added thickness mostly repeats.", "note": "This is one small glass. Its step scatters from glass to glass by 0.6 to 1.2 V, depending on the layer, so only the mean of many is a prediction. A state's shares are as the DFT code divides it among the atoms, and another division would give other shares.", "zero_of_the_shifts": "The blank only adds HfO₂ to HfO₂, which should shift nothing, yet its vacuum step lies 0.26 ± 0.05 V from that of the stack with no layer, for an unknown cause. So the zero of these shifts is unsure by about that much, and those from the blank were mostly more negative than the measured ones. This layer's mean shift is negative from the blank and positive from the stack with no layer, so the calculation doesn't show which way it moves a threshold.", "threshold_shift_of_all_cells_V": {"mean": -0.194, "standard_error": 0.054, "cells": 128, "mean_from_the_stack_with_no_layer": 0.071}, "r2SCAN": {"vacuum_step_hafnia_less_silica_eV": -0.474, "slab_gap_eV": 2.425, "highest_filled_state_shares": {"O": 0.95, "Si": 0.0, "Hf": 0.05, "Nb": 0.0}, "lowest_empty_state_shares": {"O": 0.32, "Si": 0.0, "Hf": 0.04, "Nb": 0.64}, "threshold_shift_V": -0.442, "largest_force_left_eV_per_angstrom": 0.087, "dopants": {"Nb": {"effective_coordination_number": 4.78, "oxygen_bond_angstrom": 1.92, "share_of_its_oxygens_on_Si": 0.25, "share_of_its_oxygens_on_Hf": 0.59}}, "Si_O_Si_bridges": 43, "oxygens_on_one_Si": 10, "O_O_bonds": 0}, "structure_from_the_learned_potentials": {"cell_angstrom": [10.5, 10.5, 30.0], "elements": "O O O O O O O O O O Si O O Si O Si O Si Si Si O O Si O Si Si O O O O O O O O O Si Si Si Si O O O O Si Si Si Si O O O O O O Si O Si Si Si O Si Si O O O Si O O O O O O O O O Hf O O Hf O O O O Hf Hf O Hf Hf O O O O O O O Hf Hf Hf O O O Hf O O O O Hf O O O O O Hf Hf O O O O Hf O O O Hf Hf O O Hf Hf O O O Hf O Hf O O Hf Hf O Hf O Hf O O O Nb O O O O O O Nb O Nb O O O O O O O Nb O Nb O O Nb O O Nb O Nb", "tags": "1111110101100110011011001100011111101000000011001010110101000101010000002122121222221111211211111221122111122212122222112121221122222111112122111111111111111111111111111111", "positions_angstrom": [[1.565, 5.011, 11.713], [3.071, 6.569, 13.266], [9.643, 10.378, 10.947], [1.495, 0.405, 9.875], [9.947, 3.987, 10.372], [9.991, 4.145, 12.982], [4.453, 9.65, 6.871], [9.619, 10.162, 13.508], [8.537, 1.467, 6.423], [9.308, 6.273, 11.342], [3.118, 5.491, 12.014], [7.376, 3.233, 5.11], [0.946, 4.693, 7.112], [3.806, 2.576, 12.513], [5.844, 10.38, 10.534], [6.876, 3.673, 9.033], [5.668, 2.308, 6.635], [6.101, 0.729, 13.236], [1.837, 1.934, 10.293], [7.638, 4.477, 6.151], [7.479, 4.755, 10.07], [6.95, 2.124, 9.557], [7.037, 1.801, 5.895], [3.736, 7.984, 8.93], [2.65, 2.23, 15.435], [10.488, 10.324, 9.595], [4.227, 7.091, 6.524], [0.634, 2.072, 6.703], [2.06, 8.692, 7.005], [9.844, 8.061, 17.787], [4.382, 6.04, 16.424], [3.836, 5.993, 10.628], [7.597, 0.891, 12.594], [0.891, 2.34, 11.564], [5.571, 7.013, 14.416], [10.15, 5.696, 7.135], [10.003, 9.03, 14.565], [1.544, 3.213, 7.441], [5.978, 0.838, 9.282], [6.539, 0.26, 5.518], [0.088, 8.867, 8.837], [5.784, 6.479, 8.5], [7.687, 3.846, 7.649], [4.573, 2.698, 7.761], [6.172, 9.124, 11.497], [4.759, 6.995, 9.714], [0.469, 8.68, 7.255], [9.09, 5.178, 6.01], [5.625, 7.773, 10.846], [5.279, 3.87, 8.675], [5.529, 9.716, 12.87], [10.352, 9.984, 6.479], [3.274, 2.104, 11.039], [8.673, 10.235, 12.209], [9.738, 0.863, 8.61], [0.374, 3.845, 11.673], [5.798, 6.813, 6.893], [9.03, 5.272, 10.082], [4.536, 1.378, 8.717], [9.944, 0.983, 7.009], [3.575, 8.362, 7.341], [7.756, 8.925, 11.839], [6.461, 5.6, 6.064], [2.946, 2.124, 13.829], [6.073, 9.755, 6.734], [5.279, 1.96, 12.615], [9.519, 5.755, 8.629], [6.605, 8.215, 6.582], [3.15, 3.108, 7.1], [6.627, 10.364, 8.15], [1.504, 2.949, 9.029], [10.481, 7.232, 6.738], [4.602, 1.311, 23.073], [1.472, 7.229, 18.67], [1.099, 8.032, 24.462], [1.097, 9.286, 22.879], [6.657, 0.466, 17.46], [6.348, 5.447, 23.362], [1.19, 5.111, 19.684], [1.102, 6.56, 23.075], [6.348, 4.072, 24.832], [8.095, 9.288, 22.88], [9.849, 5.449, 23.362], [4.601, 2.78, 24.464], [9.521, 0.197, 17.56], [1.0, 3.539, 20.858], [10.085, 6.306, 19.333], [9.772, 5.108, 21.21], [8.098, 6.563, 23.072], [8.22, 5.367, 19.222], [2.869, 2.668, 20.903], [1.102, 4.034, 22.882], [7.949, 10.411, 19.382], [7.363, 5.982, 16.65], [6.208, 1.129, 19.492], [2.895, 1.008, 19.492], [6.452, 6.556, 19.546], [2.851, 1.632, 24.89], [2.848, 4.073, 24.841], [1.039, 2.443, 15.656], [8.04, 3.904, 20.787], [9.844, 1.634, 24.89], [2.851, 6.884, 24.89], [6.333, 5.238, 21.18], [8.033, 2.572, 18.935], [4.562, 3.776, 20.623], [4.63, 10.219, 19.042], [6.348, 9.324, 24.838], [8.099, 1.316, 23.064], [4.599, 6.562, 23.071], [2.899, 7.839, 20.991], [9.846, 0.198, 23.363], [7.696, 4.081, 17.503], [6.348, 6.881, 24.889], [9.849, 6.884, 24.888], [4.605, 9.287, 22.877], [4.596, 4.035, 22.881], [2.848, 0.198, 23.362], [9.97, 4.583, 17.599], [3.123, 5.246, 21.282], [1.098, 1.31, 23.079], [4.57, 9.014, 20.774], [4.6, 8.032, 24.462], [1.034, 1.926, 19.328], [2.849, 9.325, 24.831], [8.099, 2.782, 24.458], [5.057, 10.427, 16.284], [8.626, 3.376, 15.753], [8.099, 4.04, 22.876], [6.354, 1.631, 24.887], [8.098, 8.032, 24.463], [9.847, 4.075, 24.834], [6.351, 0.195, 23.362], [9.688, 10.485, 21.124], [0.134, 5.497, 14.964], [8.159, 9.007, 20.857], [9.667, 1.152, 19.505], [9.538, 7.674, 20.585], [1.099, 2.783, 24.467], [6.364, 7.91, 21.054], [2.85, 5.445, 23.367], [9.844, 9.325, 24.835], [9.661, 2.632, 20.921], [1.869, 9.977, 18.31], [9.744, 6.094, 13.234], [3.921, 4.19, 12.538], [0.625, 9.5, 15.606], [6.31, 2.67, 20.872], [3.388, 1.063, 16.283], [4.575, 7.246, 19.222], [5.988, 0.769, 14.832], [2.837, 6.463, 19.789], [5.971, 4.673, 18.69], [4.524, 4.378, 17.232], [4.517, 2.274, 19.008], [6.412, 8.73, 16.423], [6.201, 10.473, 21.182], [2.093, 7.411, 16.136], [7.516, 8.119, 18.764], [0.016, 7.782, 13.635], [3.201, 3.618, 16.095], [10.341, 3.936, 15.901], [8.652, 8.662, 15.452], [8.062, 9.525, 17.53], [8.114, 6.38, 13.911], [4.003, 8.972, 15.276], [3.607, 7.213, 15.037], [5.998, 3.448, 16.56], [3.106, 0.018, 21.149], [1.068, 8.681, 17.299], [3.587, 4.736, 18.901], [7.084, 7.25, 15.381]]}, "structure_after_r2SCAN": {"cell_angstrom": [10.5, 10.5, 30.0], "elements": "O O O O O O O O O O Si O O Si O Si O Si Si Si O O Si O Si Si O O O O O O O O O Si Si Si Si O O O O Si Si Si Si O O O O O O Si O Si Si Si O Si Si O O O Si O O O O O O O O O Hf O O Hf O O O O Hf Hf O Hf Hf O O O O O O O Hf Hf Hf O O O Hf O O O O Hf O O O O O Hf Hf O O O O Hf O O O Hf Hf O O Hf Hf O O O Hf O Hf O O Hf Hf O Hf O Hf O O O Nb O O O O O O Nb O Nb O O O O O O O Nb O Nb O O Nb O O Nb O Nb", "tags": "1111110101100110011011001100011111101000000011001010110101000101010000002122121222221111211211111221122111122212122222112121221122222111112122111111111111111111111111111111", "positions_angstrom": [[1.531, 4.965, 11.606], [3.002, 6.545, 13.147], [9.556, 10.374, 10.893], [1.478, 0.377, 9.862], [9.875, 3.889, 10.374], [10.062, 4.071, 13.017], [4.453, 9.65, 6.871], [9.683, 10.285, 13.42], [8.537, 1.467, 6.423], [9.404, 6.225, 11.275], [3.082, 5.439, 11.943], [7.376, 3.233, 5.11], [0.946, 4.693, 7.112], [3.803, 2.517, 12.462], [5.872, 10.361, 10.518], [6.876, 3.673, 9.033], [5.668, 2.308, 6.635], [6.039, 0.734, 13.238], [1.829, 1.904, 10.272], [7.638, 4.477, 6.151], [7.47, 4.763, 10.062], [6.951, 2.124, 9.55], [7.037, 1.801, 5.895], [3.736, 7.984, 8.93], [2.621, 2.052, 15.337], [10.466, 10.315, 9.591], [4.227, 7.091, 6.524], [0.634, 2.072, 6.703], [2.06, 8.692, 7.005], [9.892, 7.699, 17.428], [4.366, 5.895, 16.17], [3.838, 5.94, 10.579], [7.556, 0.88, 12.637], [0.887, 2.288, 11.546], [5.575, 6.969, 14.189], [10.15, 5.696, 7.135], [10.094, 9.097, 14.4], [1.544, 3.213, 7.441], [5.978, 0.838, 9.282], [6.539, 0.26, 5.518], [0.088, 8.867, 8.837], [5.784, 6.479, 8.5], [7.687, 3.846, 7.649], [4.573, 2.698, 7.761], [6.155, 9.114, 11.505], [4.755, 6.984, 9.712], [0.469, 8.68, 7.255], [9.09, 5.178, 6.01], [5.61, 7.762, 10.849], [5.279, 3.87, 8.675], [5.476, 9.722, 12.844], [10.352, 9.984, 6.479], [3.27, 2.066, 10.985], [8.639, 10.264, 12.197], [9.738, 0.863, 8.61], [0.352, 3.785, 11.646], [5.798, 6.813, 6.893], [9.036, 5.224, 10.062], [4.536, 1.378, 8.717], [9.944, 0.983, 7.009], [3.575, 8.362, 7.341], [7.735, 8.92, 11.897], [6.461, 5.6, 6.064], [2.99, 1.938, 13.749], [6.073, 9.755, 6.734], [5.3, 1.967, 12.515], [9.519, 5.755, 8.629], [6.605, 8.215, 6.582], [3.15, 3.108, 7.1], [6.627, 10.364, 8.15], [1.504, 2.949, 9.029], [10.481, 7.232, 6.738], [4.721, 1.207, 22.727], [1.55, 7.307, 18.542], [1.219, 7.928, 24.117], [1.216, 9.182, 22.533], [6.909, 0.396, 17.118], [6.468, 5.344, 23.016], [1.302, 5.004, 19.2], [1.221, 6.457, 22.729], [6.467, 3.969, 24.486], [8.215, 9.184, 22.534], [9.968, 5.346, 23.016], [4.721, 2.677, 24.118], [9.908, -0.258, 17.441], [1.192, 3.506, 20.495], [10.192, 6.236, 18.971], [9.928, 5.025, 20.858], [8.218, 6.46, 22.726], [8.335, 5.278, 18.881], [3.029, 2.554, 20.541], [1.222, 3.931, 22.537], [8.122, 10.38, 19.07], [7.348, 5.925, 16.405], [6.399, 1.094, 19.157], [3.035, 0.961, 19.092], [6.549, 6.441, 19.211], [2.97, 1.529, 24.544], [2.968, 3.97, 24.495], [0.998, 2.286, 15.414], [8.215, 3.818, 20.449], [9.964, 1.531, 24.544], [2.97, 6.781, 24.544], [6.438, 5.146, 20.834], [8.176, 2.482, 18.598], [4.703, 3.684, 20.314], [4.813, 10.156, 18.546], [6.468, 9.221, 24.492], [8.219, 1.212, 22.718], [4.719, 6.459, 22.725], [3.11, 7.678, 20.759], [9.966, 0.094, 23.017], [7.803, 3.999, 17.15], [6.467, 6.778, 24.543], [9.968, 6.78, 24.542], [4.725, 9.184, 22.532], [4.716, 3.932, 22.535], [2.968, 0.095, 23.016], [9.999, 4.396, 17.146], [3.092, 5.08, 20.948], [1.218, 1.207, 22.733], [4.696, 8.916, 20.416], [4.72, 7.928, 24.116], [1.186, 1.884, 18.981], [2.969, 9.222, 24.485], [8.219, 2.678, 24.113], [5.03, 10.288, 16.29], [8.593, 3.324, 15.325], [8.219, 3.936, 22.531], [6.473, 1.528, 24.541], [8.218, 7.929, 24.118], [9.967, 3.972, 24.488], [6.471, 0.092, 23.016], [9.84, 10.384, 20.819], [0.291, 5.559, 14.791], [8.255, 8.933, 20.528], [9.86, 1.053, 19.241], [9.589, 7.585, 20.23], [1.219, 2.68, 24.121], [6.482, 7.804, 20.716], [2.97, 5.342, 23.021], [9.964, 9.222, 24.489], [9.836, 2.559, 20.596], [1.978, 9.879, 18.157], [9.903, 6.149, 13.152], [3.835, 4.134, 12.524], [0.791, 9.499, 15.367], [6.468, 2.588, 20.543], [3.3, 0.918, 16.279], [4.68, 7.186, 18.884], [5.809, 0.791, 14.809], [2.932, 6.381, 19.475], [6.094, 4.549, 18.363], [4.606, 4.21, 16.965], [4.694, 2.228, 18.635], [6.453, 8.65, 16.208], [6.32, 10.376, 20.802], [2.07, 7.389, 15.988], [7.57, 8.091, 18.45], [0.068, 7.885, 13.408], [3.179, 3.446, 15.974], [10.334, 3.82, 15.415], [8.715, 8.707, 15.251], [8.146, 9.414, 17.242], [8.241, 6.365, 13.772], [4.045, 8.88, 15.225], [3.558, 7.147, 14.932], [6.07, 3.36, 16.231], [3.298, -0.075, 20.73], [0.995, 8.718, 17.139], [3.755, 4.693, 18.659], [7.079, 7.198, 15.124]]}, "run_times": ["melt and quench of 2 cells with the learned potential PET-MAD, 64 runs (172 atoms): 2,460 to 5,323 s each on 4 vCPUs (AMD EPYC, Intel Xeon).", "r²SCAN relaxation, 128 runs (172 atoms): 103 to 619 s each on 16 vCPUs (AMD EPYC, Intel Xeon).", "HSE06 single point, 4 runs (172 atoms): 422 to 573 s each on 16 vCPUs (AMD EPYC)."]}